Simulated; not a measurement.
{"formula": "Ag2CdSiTe3S", "space_group": "Cm", "property": "large polarons", "method": {"name": "r²SCAN+rVV10, by Fröhlich's model and Feynman's solution of it, from the band masses, the Born charges and the vibrations at Γ, with the response to a field in r²SCAN", "program": "dft", "known_error": "In our tests on six simple semiconductors and halides, the electrons' coupling lay within 20% of the value that follows from measurements in five (listed by Devreese, arXiv:cond-mat/0004497) and was half of it in CuCl (whose measured phonon we took from memory), and holes, edges of d or f bands and compounds of Pb, Bi or Po weren't tested."}, "notes": ["Spin–orbit coupling is left out. Where an edge is made of the levels of Te, other than s levels, it can change that carrier's mass severalfold, and the other values change with the mass.", "Masses are in electron masses, at the polar phonons' energy from each band edge, and α is the Fröhlich coupling. The model leaves out short-range forces, which can trap a carrier whatever its α.", "Here k is in the reciprocal vectors of the cell that is given.", "The remaining notes are on the crystal's structure and ground state.", "r²SCAN+rVV10 puts Cu's and Ag's filled d levels too high, so such a compound's gap is typically 0.6 to 1.1 eV too narrow, and can close."], "caution": "Some of these results are doubtful; see the notes after them.", "structure": {"cell": {"a": 8.512, "b": 8.705, "c": 7.389, "beta": 124}, "sites": [["Ag", "4b", 0, 0.221, 0], ["Cd", "2a", 0.5042, 0, 0.465], ["Si", "2a", 0.0198, 0, 0.4628], ["Te", "2a", 0.6597, 0, 0.2077], ["Te", "4b", 0.1175, 0.2275, 0.7153], ["S", "2a", 0.1288, 0, 0.2621]], "relaxed_in": "r²SCAN+rVV10", "starting_structure": "a calculated one from the Open Quantum Materials Database"}, "values": {"electron_frohlich_coupling": 0.292, "electron_polaron_binding_meV": 6.2, "electron_polaron_mass_m_e": 0.14, "hole_frohlich_coupling": 0.682, "hole_polaron_binding_meV": 14, "hole_polaron_mass_m_e": 0.66, "mean_longitudinal_polar_phonon_meV": 21}, "ground_state": {"method": "r²SCAN+rVV10", "program": "dft", "energy_above_hull_meV_per_atom": 63, "magnetic_order": "none"}, "notes_on_the_results": {"notes": ["ε∞ is 8.40 and ε₀ is 11.2, and 1/ε∞ − 1/ε₀, as a mean over directions, is 0.0298. The longitudinal polar modes that screen most lie between 8 and 58 meV. One mean stands for them only roughly.", "Electrons, at Γ: the conductivity mass is 0.13, and α uses ⟨√m⟩² = 0.13. Summed over the polar modes, α is 0.29, and with a mean phonon of 21 meV the length √(ħ/2mω) is 37.1 Å. The polaron is bound by 6.2 meV, and its mass is 0.14.", "Holes, at the zone-boundary point k = (1, 0, −0.5): the conductivity mass is 0.55, and α uses ⟨√m⟩² = 0.80. Summed over the polar modes, α is 0.68, and with a mean phonon of 21 meV the length √(ħ/2mω) is 15.1 Å. The polaron is bound by 14.4 meV, and its mass is 0.66. With the band's anisotropy, the coupling adds to the polaron's mass, to first order, as α = 1.02 would in a round band. By direction and band, the masses run from about 0.22 to 5.3 or more, so one mass stands for them only roughly. Another valley at a point near k = (0, 0.08, 0), 0.10 eV further from the gap, is left out.", "Each band within 0.12 eV of an edge is calculated out to 0.4 Å⁻¹ from it, and interpolated smoothly between the calculated directions. The conductivity mass is from the carriers' mean squared speed in those bands, by Boltzmann's weights. Their kT is set to two fifths of the phonons' energy, so that a parabolic band's current would be carried at that energy.", "For the coupling and the range of masses, a band is taken as a parabola in each direction, which understates α and the polaron's mass where it flattens further out. Where it doesn't reach the phonons' energy, the parabola is fitted where it comes nearest to that, and is rough. In the coupling, a split-off band counts by its Boltzmann factor at 300 K, or is left out if it's over 0.04 eV away and flat in some direction. A polaron's mass is the conductivity mass times the factor that Feynman's whole solution gives for the ellipsoid that best fits its band.", "With so narrow a calculated gap, ε∞ and a light band's mass can be far off, and the polarons' values with them."]}, "run_times": {"this_property": ["r²SCAN+rVV10 finite-difference Γ-point phonons with their ground state (8 atoms, 100 k-points): 2.2 min on 16 vCPUs (AMD EPYC).", "r²SCAN DFPT permittivity and Born charges with their ground state (8 atoms, 100 k-points, further k-points of its own for the field's response): 2.5 min on 16 vCPUs (AMD EPYC).", "r²SCAN+rVV10 single point with band energies, 2 runs (8 atoms, 100 k-points, bands at 105 k-points): 9 to 13 s each on 16 vCPUs (AMD EPYC).", "r²SCAN+rVV10 single point with band energies, 5 runs (8 atoms, 100 k-points): from 16 s (bands at 8 k-points) to 30 s (bands at 30 k-points) on 4 vCPUs, summing to 1.9 min.", "Together these used 89 vCPU-minutes."]}}